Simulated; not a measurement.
{"formula": "SrY2Se4", "space_group": "Pnma", "property": "Bader charges", "method": {"name": "r²SCAN+rVV10, with Bader's analysis of the density", "program": "our DFT code", "known_error": "In our tests on over 100 crystals, our DFT code's and VASP's mean charges of an element differed by 0.01 e in the median, and by about 0.3 e at most, in perchlorates, where our DFT code's match a calculation with all the electrons."}, "notes": ["Sites are numbered by element in the order of the structure's list, and are given only where an element's atoms differ by 0.05 e or more.", "A Bader charge is not an oxidation state: in a salt it's usually smaller, and in an alloy it also counts how the atoms share the space.", "Our own script averages the atoms' charges, and gives any maximum of the density on a bond between two like atoms of a non-metal or metalloid to those atoms.", "The remaining notes are on the crystal's structure and ground state.", "The gap in r²SCAN+rVV10 is typically 20 to 30% too narrow, by our tests."], "structure": {"cell": {"a": 12.524, "b": 4.127, "c": 14.901}, "sites": [["Sr", "4c", 0.2409, 0.25, 0.1648], ["Y", "4c", 0.0643, 0.25, 0.3896], ["Y", "4c", 0.0826, 0.25, 0.9017], ["Se", "4c", 0.09, 0.25, 0.5782], ["Se", "4c", 0.2939, 0.25, 0.8265], ["Se", "4c", 0.3692, 0.25, 0.5298], ["Se", "4c", 0.4747, 0.25, 0.2843]], "relaxed_in": "r²SCAN+rVV10", "starting_structure": "a calculated one from the Materials Project"}, "values": {"mean_charges_e": {"Sr": 1.54, "Y": 1.97, "Se": -1.37}, "charges_of_unlike_sites_e": {"Se1": -1.36, "Se2": -1.39, "Se3": -1.39, "Se4": -1.34}, "mean_basin_volumes_Å3": {"Sr": 19.6, "Y": 15.2, "Se": 35.7}}, "ground_state": {"method": "r²SCAN+rVV10", "program": "our DFT code", "energy_above_hull_meV_per_atom": 0, "magnetic_order": "none"}, "run_times": {"this_property": ["Our DFT code, r²SCAN+rVV10 single point with Bader charges (28 atoms, 60 k-points): 44 s on 16 vCPUs (AMD EPYC)."]}}